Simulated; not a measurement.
{"formula": "K2TiSi6O15", "space_group": "Cc", "property": "spin–orbit splittings at the band edges", "method": {"name": "r²SCAN with spin–orbit coupling", "program": "dft", "known_error": "In our tests on 11 semiconductors with no atom heavier than tellurium, r²SCAN's split-off energies were typically 5% under the measured ones (in Carrier and Wei, arXiv:cond-mat/0403409), while its gaps are usually too narrow, and its spin splittings have had only one test against measurement (Sakano et al., arXiv:1205.3005)."}, "notes": ["The bands, and so the gap, were made self-consistent with spin–orbit coupling, with no atom moved.", "Coordinates of k are in the reciprocal axes of the conventional cell.", "The remaining notes are on the crystal's structure and ground state.", "In a wide-gap oxide of Ti, V, Nb, Ta, Mo or W, the gap in r²SCAN is typically 0 to 15% below the measured edge of absorption, by our tests."], "values": {"r²SCAN_gap_without_the_coupling_eV": 4.08, "r²SCAN_gap_with_the_coupling_eV": 4.08, "valence_top_at": "zone-boundary point k = (0.5, 0.5, 0)", "conduction_bottom_at": "near k = (0.04, 0.29, 0.04)", "valence_spin_splitting_meV": 0, "valence_spin_splitting_coefficient_α_eV_Å": "under 0.05", "conduction_spin_splitting_meV": 3}, "structure": {"cell": {"a": 12.581, "b": 7.247, "c": 15.161, "beta": 106.51}, "sites": [["K", "4a", 0, 0.0631, 0], ["K", "4a", 0.0366, 0.3203, 0.3127], ["Ti", "4a", 0.2907, 0.252, 0.8847], ["Si", "4a", 0.0562, 0.2223, 0.7302], ["Si", "4a", 0.2246, 0.0424, 0.2177], ["Si", "4a", 0.2242, 0.4835, 0.5458], ["Si", "4a", 0.2672, 0.0692, 0.5283], ["Si", "4a", 0.3301, 0.4099, 0.25], ["Si", "4a", 0.4927, 0.0493, 0.0413], ["O", "4a", 0.0355, 0.3304, 0.6338], ["O", "4a", 0.0955, 0.0126, 0.7123], ["O", "4a", 0.0994, 0.431, 0.0312], ["O", "4a", 0.1455, 0.3281, 0.8103], ["O", "4a", 0.2052, 0.2683, 0.5117], ["O", "4a", 0.2245, 0.0511, 0.9372], ["O", "4a", 0.2352, 0.0348, 0.1128], ["O", "4a", 0.2336, 0.2582, 0.2506], ["O", "4a", 0.2905, 0.4089, 0.9875], ["O", "4a", 0.2924, 0.4772, 0.6539], ["O", "4a", 0.3088, 0.0934, 0.785], ["O", "4a", 0.3607, 0.4545, 0.8359], ["O", "4a", 0.402, 0.1033, 0.5552], ["O", "4a", 0.4423, 0.1763, 0.9538], ["O", "4a", 0.4397, 0.2873, 0.2542]], "relaxed_in": "r²SCAN", "starting_structure": "a measured one from the Crystallography Open Database"}, "ground_state": {"method": "r²SCAN", "program": "dft", "energy_above_hull_meV_per_atom": 0, "magnetic_order": "none"}, "notes_on_the_results": {"notes": ["Without the coupling, neither edge is a threefold level that lies clear of the other bands, so no split-off energy is given.", "Spins at the valence edge: the band's two branches lie within 1 meV of each other. Near the zone-boundary point k = (0.5, 0.5, 0) they have no splitting that is linear in k, or one with a coefficient under 0.05 eV Å. The fit gives about 0.005, which is too small to be resolved here.", "Spins at the conduction edge: the band's two branches lie 2.7 meV apart. The edge is a valley away from the k-points at which time reversal makes them meet, so it has no linear coefficient."]}, "run_times": {"this_property": ["r²SCAN+SOC single point with band energies (48 atoms, 15 k-points, with a search for the band edges over many further k-points): 3.5 min on 16 vCPUs (AMD EPYC)."]}}